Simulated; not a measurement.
{"formula": "Li2ScNpO6", "space_group": "R3", "property": "Mössbauer parameters", "of": {"nucleus": "237Np"}, "method": {"name": "r²SCAN", "program": "dft", "known_error": "In our tests its isomer shifts missed 6 measured ones by 6 mm/s on average, of a range of 92."}, "notes": ["The parameters are for atoms at rest. They are calculated with harder PAW data than usual. Velocities are for the γ ray of 59.54 keV. The coupling is eQVzz, for the ground level's tabulated quadrupole moment Q of +3886 mb (Stone, IAEA, INDC(NDS)-0833, 2021).", "The isomer shift is against NpAl₂, from the density at the nucleus by a straight line that is fitted to the measured shifts of 6 sites. So few sites, of which only one is in a metal, make the known error itself unsure. The one of Np(VI) was missed by 16 mm/s when it was left out of the fit. We haven't compared this nucleus's calculated couplings with measured ones.", "Spin–orbit coupling is left out, which can move the gradients at and beside Np. In our tests it moved some heavy elements' by next to nothing, and Bi's in Bi₂Se₃ by over half.", "The remaining notes are on the crystal's structure and ground state.", "Where empty 5f levels set the gap, that in r²SCAN can be far narrower than a hybrid functional's, and we haven't tested it against measurement.", "With spin–orbit coupling a gap in r²SCAN is usually too narrow, so it needn't be nearer the real one than the gap without."], "values": {"sites": {"Np": {"isomer_shift_mm_per_s": -85, "quadrupole_coupling_mm_per_s": -1.82, "Vzz_1e21_V_per_m2": -0.93, "asymmetry": 0, "Vzz_axis": "along c"}}}, "structure": {"cell": {"a": 5.252, "c": 14.225}, "sites": [["Li", "3a", 0, 0, 0], ["Li", "3a", 0, 0, 0.4888], ["Sc", "3a", 0, 0, 0.2108], ["Np", "3a", 0, 0, 0.7072], ["O", "9b", 0.0334, 0.3383, 0.7832], ["O", "9b", 0.0374, 0.6829, 0.288]], "relaxed_in": "r²SCAN", "starting_structure": "a calculated one from the Alexandria database"}, "ground_state": {"method": "r²SCAN", "program": "dft", "energy_above_hull_meV_per_atom": 67, "magnetic_order": "none"}, "run_times": {"this_property": ["r²SCAN single point with electric field gradients (10 atoms, 7×7×7 k-mesh, 800 eV cutoff): 24 s on 4 vCPUs (AMD EPYC)."]}}